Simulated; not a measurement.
{"material": "amorphous Ti₀.₆Hf₀.₄O₂ on 4H-SiC", "family": "amorphous insulators on GaN and silicon carbide", "design": {"channel": "4H-SiC", "host": "Ti", "guest": "Hf", "share": 0.4, "nitrogen": 0}, "what": "one periodic stack of amorphous Ti₀.₆Hf₀.₄O₂ and 4H-SiC(0001), with two interfaces", "formula": "Hf13Ti19C120H24O76Si120", "method": "Quenched from the melt with the learned potential PET-MAD, and partly relaxed in r²SCAN with the channel's inner planes held. The barriers use this stack's line-up, HSE06 edges for the channel, and dielectric-dependent PBE0 edges for the vibrating glass. The channel is two mirrored halves, whose backs are capped with hydrogen and face each other across a gap.", "check_against_measurements": {"summary": "Barriers for holes were compared with 18 photoemission values from three groups, mostly of simple oxides on GaN. A change of insulator within one group's values was 0.63 eV off, against 1.03 eV for predicting no change, but among the metal oxides alone it was hardly better than predicting no change. Barriers for electrons failed the same check (1.6 eV off, no better than no change), and oxynitrides, the interface's own dipole and the other properties are unchecked.", "properties": {"barrier for holes": {"bar": "missed, with an error in a change of 0.63 eV, where 0.5 was allowed and predicting no change gives 1.03", "least_change_taken_as_resolved": "0.65 eV"}}, "failed": {"barrier for electrons": "an error in a change of 1.63 eV, against a bar of 0.50 and 1.60 for predicting no change"}}, "known_limit": "Against 12 measured cases on GaN and SiC, ten of this method's conduction edges were within about 0.8 eV, as often high as low. MgO's was about 3 eV too low, and that of an oxide of Al and Ti 1.5 eV too high. So a change in the barrier for electrons between insulators was no better than predicting none.", "caveats": ["By our own rule, a cell is partly crystallised if its cations' strongest Bragg peak is over half a perfect crystal's. Glassy ones have 0.15 to 0.4 of it, and some lie between.", "The hybrid's gaps of these glasses can miss those of real films by about 2 eV either way. Silica's is 9.9 eV against a measured 8.9 (Afanas'ev and Stesmans, 2000), and MgO's barriers on GaN are 2.3 eV for holes and 0.1 for electrons, against a measured 1.2 and 2.8 (Supardan and colleagues, 2019)."], "quench_ps": 13.8, "partly_crystallised": false, "strongest_bragg_peak_of_the_cations": 0.277, "barriers_ev": {"electrons": -0.403, "holes": 2.179}, "r2scan_gap_at_one_k_point_ev": 1.482, "largest_force_left_ev_angstrom": 0.367, "structure_from_learned_potential": {"lattice_angstrom": [[9.228, 5.328, 0.0], [-9.228, 5.328, 0.0], [0.0, 0.0, 43.293]], "sites_fractional": [["Si", 0.9968, 0.5036, 0.6329], ["Si", 0.163, 0.8364, 0.6325], ["Si", 0.0008, 0.0056, 0.634], ["Si", 0.1629, 0.3392, 0.6341], ["Si", 0.3328, 0.669, 0.6332], ["Si", 0.3313, 0.1746, 0.6329], ["Si", 0.501, 0.5021, 0.6331], ["Si", 0.6626, 0.8334, 0.6332], ["Si", 0.4928, 0.9998, 0.6349], ["Si", 0.662, 0.3339, 0.6327], ["Si", 0.831, 0.6701, 0.6321], ["Si", 0.822, 0.1638, 0.6357], ["C", 0.1658, 0.6692, 0.6186], ["C", 0.3306, 0.0045, 0.6194], ["C", 0.1642, 0.1725, 0.6188], ["C", 0.3323, 0.5021, 0.619], ["C", 0.4968, 0.8364, 0.6189], ["C", 0.4979, 0.336, 0.6179], ["C", 0.6647, 0.6687, 0.6179], ["C", 0.8316, 0.0019, 0.6201], ["C", 0.6598, 0.1652, 0.6191], ["C", 0.8306, 0.5015, 0.6184], ["C", 0.9983, 0.8379, 0.6184], ["C", 0.9929, 0.3329, 0.6201], ["Si", 0.1667, 0.667, 0.5749], ["Si", 0.3334, 0.001, 0.5753], ["Si", 0.1662, 0.1679, 0.5751], ["Si", 0.3331, 0.5002, 0.5752], ["Si", 0.4993, 0.8341, 0.5752], ["Si", 0.4995, 0.3337, 0.5747], ["Si", 0.6662, 0.6669, 0.5747], ["Si", 0.8332, 0.0006, 0.5757], ["Si", 0.6653, 0.1658, 0.5754], ["Si", 0.8329, 0.5, 0.5749], ["Si", 0.9997, 0.8345, 0.5749], ["Si", 0.9983, 0.3327, 0.5757], ["C", 0.1667, 0.5, 0.5604], ["C", 0.3333, 0.8333, 0.5604], ["C", 0.1667, 1.0, 0.5604], ["C", 0.3333, 0.3333, 0.5604], ["C", 0.5, 0.6667, 0.5604], ["C", 0.5, 0.1667, 0.5604], ["C", 0.6667, 0.5, 0.5604], ["C", 0.8333, 0.8333, 0.5604], ["C", 0.6667, 1.0, 0.5604], ["C", 0.8333, 0.3333, 0.5604], ["C", 0.0, 0.6667, 0.5604], ["C", 0.0, 0.1667, 0.5604], ["Si", 0.1667, 0.5, 0.5167], ["Si", 0.3333, 0.8333, 0.5167], ["Si", 0.1667, 1.0, 0.5167], ["Si", 0.3333, 0.3333, 0.5167], ["Si", 0.5, 0.6667, 0.5167], ["Si", 0.5, 0.1667, 0.5167], ["Si", 0.6667, 0.5, 0.5167], ["Si", 0.8333, 0.8333, 0.5167], ["Si", 0.6667, 1.0, 0.5167], ["Si", 0.8333, 0.3333, 0.5167], ["Si", 0.0, 0.6667, 0.5167], ["Si", 0.0, 0.1667, 0.5167], ["C", 0.1667, 0.6667, 0.5021], ["C", 0.3333, 0.0, 0.5021], ["C", 0.1667, 0.1667, 0.5021], ["C", 0.3333, 0.5, 0.5021], ["C", 0.5, 0.8333, 0.5021], ["C", 0.5, 0.3333, 0.5021], ["C", 0.6667, 0.6667, 0.5021], ["C", 0.8333, 0.0, 0.5021], ["C", 0.6667, 0.1667, 0.5021], ["C", 0.8333, 0.5, 0.5021], ["C", 0.0, 0.8333, 0.5021], ["C", 0.0, 0.3333, 0.5021], ["Si", 0.1667, 0.6667, 0.4585], ["Si", 0.3333, 0.0, 0.4585], ["Si", 0.1667, 0.1667, 0.4585], ["Si", 0.3333, 0.5, 0.4585], ["Si", 0.5, 0.8333, 0.4585], ["Si", 0.5, 0.3333, 0.4585], ["Si", 0.6667, 0.6667, 0.4585], ["Si", 0.8333, 0.0, 0.4585], ["Si", 0.6667, 0.1667, 0.4585], ["Si", 0.8333, 0.5, 0.4585], ["Si", 0.0, 0.8333, 0.4585], ["Si", 0.0, 0.3333, 0.4585], ["C", 1.0, 0.5, 0.4441], ["C", 0.1667, 0.8333, 0.4441], ["C", 0.0, 0.0, 0.4441], ["C", 0.1667, 0.3333, 0.4441], ["C", 0.3333, 0.6667, 0.4441], ["C", 0.3333, 0.1667, 0.4441], ["C", 0.5, 0.5, 0.4441], ["C", 0.6667, 0.8333, 0.4441], ["C", 0.5, 1.0, 0.4441], ["C", 0.6667, 0.3333, 0.4441], ["C", 0.8333, 0.6667, 0.4441], ["C", 0.8333, 0.1667, 0.4441], ["Si", 1.0, 0.5, 0.4004], ["Si", 0.1667, 0.8333, 0.4004], ["Si", 0.0, 0.0, 0.4004], ["Si", 0.1667, 0.3333, 0.4004], ["Si", 0.3333, 0.6667, 0.4004], ["Si", 0.3333, 0.1667, 0.4004], ["Si", 0.5, 0.5, 0.4004], ["Si", 0.6667, 0.8333, 0.4004], ["Si", 0.5, 1.0, 0.4004], ["Si", 0.6667, 0.3333, 0.4004], ["Si", 0.8333, 0.6667, 0.4004], ["Si", 0.8333, 0.1667, 0.4004], ["C", 0.1667, 0.6667, 0.3858], ["C", 0.3333, 0.0, 0.3858], ["C", 0.1667, 0.1667, 0.3858], ["C", 0.3333, 0.5, 0.3858], ["C", 0.5, 0.8333, 0.3858], ["C", 0.5, 0.3333, 0.3858], ["C", 0.6667, 0.6667, 0.3858], ["C", 0.8333, 0.0, 0.3858], ["C", 0.6667, 0.1667, 0.3858], ["C", 0.8333, 0.5, 0.3858], ["C", 0.0, 0.8333, 0.3858], ["C", 0.0, 0.3333, 0.3858], ["H", 0.1667, 0.6667, 0.3611], ["H", 0.3333, 0.0, 0.3611], ["H", 0.1667, 0.1667, 0.3611], ["H", 0.3333, 0.5, 0.3611], ["H", 0.5, 0.8333, 0.3611], ["H", 0.5, 0.3333, 0.3611], ["H", 0.6667, 0.6667, 0.3611], ["H", 0.8333, 0.0, 0.3611], ["H", 0.6667, 0.1667, 0.3611], ["H", 0.8333, 0.5, 0.3611], ["H", 0.0, 0.8333, 0.3611], ["H", 0.0, 0.3333, 0.3611], ["Si", 0.9977, 0.5048, 0.9987], ["Si", 0.1664, 0.8324, 0.9994], ["Si", 0.0095, 0.0049, 0.998], ["Si", 0.1644, 0.3349, 1.0], ["Si", 0.3355, 0.6693, 0.9992], ["Si", 0.3357, 0.172, 0.0037], ["Si", 0.5014, 0.497, 0.9979], ["Si", 0.6666, 0.833, 0.9997], ["Si", 0.5011, 0.9985, 0.0001], ["Si", 0.661, 0.3306, 0.0006], ["Si", 0.8326, 0.6708, 0.9993], ["Si", 0.8313, 0.1721, 0.9981], ["C", 0.1677, 0.6676, 0.0138], ["C", 0.3329, 0.9991, 0.0142], ["C", 0.1667, 0.1701, 0.0156], ["C", 0.3353, 0.5013, 0.0128], ["C", 0.5014, 0.8336, 0.0149], ["C", 0.5014, 0.3369, 0.0163], ["C", 0.6654, 0.6664, 0.0138], ["C", 0.8368, 0.0032, 0.0116], ["C", 0.6648, 0.1662, 0.0149], ["C", 0.8299, 0.5012, 0.0136], ["C", 0.0012, 0.8346, 0.014], ["C", 0.9982, 0.337, 0.0136], ["Si", 0.1668, 0.6667, 0.0577], ["Si", 0.3332, 0.9992, 0.0581], ["Si", 0.1659, 0.1672, 0.0585], ["Si", 0.3341, 0.5003, 0.0574], ["Si", 0.5004, 0.8333, 0.0582], ["Si", 0.5007, 0.3347, 0.0589], ["Si", 0.6662, 0.6662, 0.0577], ["Si", 0.8343, 0.0008, 0.0569], ["Si", 0.6665, 0.1665, 0.0581], ["Si", 0.8327, 0.5002, 0.0576], ["Si", 0.0002, 0.8336, 0.0578], ["Si", 0.9993, 0.334, 0.0575], ["C", 0.1667, 0.5, 0.0726], ["C", 0.3333, 0.8333, 0.0726], ["C", 0.1667, 1.0, 0.0726], ["C", 0.3333, 0.3333, 0.0726], ["C", 0.5, 0.6667, 0.0726], ["C", 0.5, 0.1667, 0.0726], ["C", 0.6667, 0.5, 0.0726], ["C", 0.8333, 0.8333, 0.0726], ["C", 0.6667, 1.0, 0.0726], ["C", 0.8333, 0.3333, 0.0726], ["C", 0.0, 0.6667, 0.0726], ["C", 0.0, 0.1667, 0.0726], ["Si", 0.1667, 0.5, 0.1163], ["Si", 0.3333, 0.8333, 0.1163], ["Si", 0.1667, 1.0, 0.1163], ["Si", 0.3333, 0.3333, 0.1163], ["Si", 0.5, 0.6667, 0.1163], ["Si", 0.5, 0.1667, 0.1163], ["Si", 0.6667, 0.5, 0.1163], ["Si", 0.8333, 0.8333, 0.1163], ["Si", 0.6667, 1.0, 0.1163], ["Si", 0.8333, 0.3333, 0.1163], ["Si", 0.0, 0.6667, 0.1163], ["Si", 0.0, 0.1667, 0.1163], ["C", 0.1667, 0.6667, 0.1309], ["C", 0.3333, 0.0, 0.1309], ["C", 0.1667, 0.1667, 0.1309], ["C", 0.3333, 0.5, 0.1309], ["C", 0.5, 0.8333, 0.1309], ["C", 0.5, 0.3333, 0.1309], ["C", 0.6667, 0.6667, 0.1309], ["C", 0.8333, 0.0, 0.1309], ["C", 0.6667, 0.1667, 0.1309], ["C", 0.8333, 0.5, 0.1309], ["C", 0.0, 0.8333, 0.1309], ["C", 0.0, 0.3333, 0.1309], ["Si", 0.1667, 0.6667, 0.1745], ["Si", 0.3333, 0.0, 0.1745], ["Si", 0.1667, 0.1667, 0.1745], ["Si", 0.3333, 0.5, 0.1745], ["Si", 0.5, 0.8333, 0.1745], ["Si", 0.5, 0.3333, 0.1745], ["Si", 0.6667, 0.6667, 0.1745], ["Si", 0.8333, 0.0, 0.1745], ["Si", 0.6667, 0.1667, 0.1745], ["Si", 0.8333, 0.5, 0.1745], ["Si", 0.0, 0.8333, 0.1745], ["Si", 0.0, 0.3333, 0.1745], ["C", 1.0, 0.5, 0.1889], ["C", 0.1667, 0.8333, 0.1889], ["C", 0.0, 0.0, 0.1889], ["C", 0.1667, 0.3333, 0.1889], ["C", 0.3333, 0.6667, 0.1889], ["C", 0.3333, 0.1667, 0.1889], ["C", 0.5, 0.5, 0.1889], ["C", 0.6667, 0.8333, 0.1889], ["C", 0.5, 1.0, 0.1889], ["C", 0.6667, 0.3333, 0.1889], ["C", 0.8333, 0.6667, 0.1889], ["C", 0.8333, 0.1667, 0.1889], ["Si", 1.0, 0.5, 0.2326], ["Si", 0.1667, 0.8333, 0.2326], ["Si", 0.0, 0.0, 0.2326], ["Si", 0.1667, 0.3333, 0.2326], ["Si", 0.3333, 0.6667, 0.2326], ["Si", 0.3333, 0.1667, 0.2326], ["Si", 0.5, 0.5, 0.2326], ["Si", 0.6667, 0.8333, 0.2326], ["Si", 0.5, 1.0, 0.2326], ["Si", 0.6667, 0.3333, 0.2326], ["Si", 0.8333, 0.6667, 0.2326], ["Si", 0.8333, 0.1667, 0.2326], ["C", 0.1667, 0.6667, 0.2472], ["C", 0.3333, 0.0, 0.2472], ["C", 0.1667, 0.1667, 0.2472], ["C", 0.3333, 0.5, 0.2472], ["C", 0.5, 0.8333, 0.2472], ["C", 0.5, 0.3333, 0.2472], ["C", 0.6667, 0.6667, 0.2472], ["C", 0.8333, 0.0, 0.2472], ["C", 0.6667, 0.1667, 0.2472], ["C", 0.8333, 0.5, 0.2472], ["C", 0.0, 0.8333, 0.2472], ["C", 0.0, 0.3333, 0.2472], ["H", 0.1667, 0.6667, 0.2719], ["H", 0.3333, 0.0, 0.2719], ["H", 0.1667, 0.1667, 0.2719], ["H", 0.3333, 0.5, 0.2719], ["H", 0.5, 0.8333, 0.2719], ["H", 0.5, 0.3333, 0.2719], ["H", 0.6667, 0.6667, 0.2719], ["H", 0.8333, 0.0, 0.2719], ["H", 0.6667, 0.1667, 0.2719], ["H", 0.8333, 0.5, 0.2719], ["H", 0.0, 0.8333, 0.2719], ["H", 0.0, 0.3333, 0.2719], ["O", 0.3663, 0.8255, 0.8997], ["Ti", 0.3941, 0.8873, 0.7821], ["O", 0.8124, 0.8759, 0.9038], ["Ti", 0.7055, 0.7312, 0.9292], ["O", 0.327, 0.1946, 0.6709], ["O", 0.231, 0.4574, 0.8978], ["O", 0.6496, 0.2108, 0.8193], ["Hf", 0.3375, 0.4038, 0.7507], ["O", 0.8285, 0.0904, 0.7357], ["O", 0.1454, 0.3675, 0.7833], ["O", 0.6191, 0.9524, 0.7889], ["O", 0.6284, 0.4263, 0.792], ["O", 0.9637, 0.6491, 0.7903], ["O", 0.6309, 0.9898, 0.8562], ["Ti", 0.1756, 0.1295, 0.6985], ["O", 0.9969, 0.5394, 0.8984], ["O", 0.0139, 0.3943, 0.726], ["O", 0.9089, 0.77, 0.8474], ["Ti", 0.9546, 0.4338, 0.8633], ["O", 0.4054, 0.2631, 0.7365], ["O", 0.3442, 0.1842, 0.9666], ["O", 0.37, 0.8952, 0.8256], ["O", 0.1037, 0.5614, 0.8397], ["Hf", 0.6629, 0.1742, 0.9312], ["O", 0.0255, 0.0256, 0.6722], ["O", 0.4325, 0.1172, 0.9211], ["Hf", 0.7994, 0.6177, 0.8156], ["O", 0.8358, 0.6887, 0.9609], ["O", 0.8339, 0.283, 0.7785], ["Ti", 0.4702, 0.8211, 0.9326], ["O", 0.8381, 0.6741, 0.6693], ["O", 0.2932, 0.3919, 0.8393], ["O", 0.6211, 0.8333, 0.7286], ["O", 0.8074, 0.4716, 0.8499], ["O", 0.3141, 0.6968, 0.7822], ["O", 0.2674, 0.2235, 0.9166], ["O", 0.9927, 0.1413, 0.9038], ["Ti", 0.0154, 0.821, 0.7718], ["Hf", 0.9549, 0.6569, 0.7024], ["O", 0.2215, 0.8852, 0.7697], ["O", 0.6353, 0.3102, 0.9629], ["O", 0.162, 0.6917, 0.7159], ["O", 0.154, 0.334, 0.9624], ["Hf", 0.9851, 0.6655, 0.9303], ["O", 0.4393, 0.5402, 0.7897], ["O", 0.81, 0.233, 0.8925], ["O", 0.1016, 0.0215, 0.7844], ["O", 0.0701, 0.87, 0.9048], ["Hf", 0.5972, 0.3786, 0.7099], ["Ti", 0.8024, 0.0559, 0.8884], ["O", 0.4548, 0.1058, 0.7786], ["Ti", 0.2944, 0.8786, 0.7048], ["Ti", 0.4597, 0.4216, 0.8145], ["O", 0.1599, 0.8369, 0.6701], ["Hf", 0.7733, 0.1192, 0.8211], ["O", 0.523, 0.6862, 0.9096], ["O", 0.0489, 0.0156, 0.9613], ["O", 0.5126, 0.5066, 0.6709], ["O", 0.644, 0.9833, 0.9159], ["Ti", 0.6462, 0.2654, 0.7806], ["O", 0.4912, 0.4347, 0.896], ["O", 0.7887, 0.626, 0.9069], ["Hf", 0.1041, 0.1753, 0.8175], ["O", 0.6452, 0.8206, 0.6703], ["O", 0.5086, 0.9878, 0.9621], ["O", 0.8159, 0.1883, 0.9611], ["O", 0.9623, 0.8056, 0.7326], ["O", 0.9675, 0.2796, 0.8388], ["O", 0.4415, 0.9238, 0.7321], ["O", 0.162, 0.832, 0.9604], ["O", 0.9923, 0.5318, 0.9618], ["O", 0.9134, 0.0948, 0.7906], ["Hf", 0.2453, 0.544, 0.8141], ["O", 0.0073, 0.5198, 0.6711], ["O", 0.8705, 0.0114, 0.8504], ["O", 0.7871, 0.1447, 0.6727], ["O", 0.4069, 0.6693, 0.8488], ["O", 0.3352, 0.6623, 0.6717], ["Ti", 0.1496, 0.5008, 0.6977], ["O", 0.1591, 0.3555, 0.6722], ["Ti", 0.2882, 0.0923, 0.7633], ["Ti", 0.4765, 0.312, 0.9327], ["O", 0.6003, 0.5374, 0.8445], ["O", 0.1364, 0.0688, 0.8508], ["O", 0.6501, 0.3311, 0.6698], ["O", 0.3156, 0.2552, 0.7925], ["O", 0.5395, 0.5292, 0.7292], ["Ti", 0.4018, 0.5352, 0.8802], ["O", 0.7923, 0.5055, 0.7244], ["O", 0.3091, 0.5413, 0.7233], ["O", 0.6557, 0.816, 0.9614], ["O", 0.348, 0.6891, 0.9615], ["O", 0.6502, 0.3392, 0.9068], ["Ti", 0.9677, 0.2624, 0.7562], ["O", 0.5113, 0.48, 0.9599], ["O", 0.6369, 0.2175, 0.7302], ["O", 0.8114, 0.7796, 0.7865], ["Hf", 0.5084, 0.6608, 0.6998], ["Ti", 0.4406, 0.8562, 0.859], ["Ti", 0.6814, 0.4805, 0.8807], ["O", 0.1478, 0.2246, 0.7321], ["Hf", 0.7505, 0.9104, 0.7646], ["O", 0.4753, 0.9861, 0.6739], ["Ti", 0.1427, 0.2891, 0.922], ["Hf", 0.6495, 0.056, 0.7088], ["O", 0.2309, 0.0092, 0.7196], ["Ti", 0.9777, 0.9257, 0.8705], ["Hf", 0.2126, 0.0204, 0.9345]]}, "structure_after_r2scan": {"lattice_angstrom": [[9.228, 5.328, 0.0], [-9.228, 5.328, 0.0], [0.0, 0.0, 43.293]], "sites_fractional": [["Si", 0.9985, 0.499, 0.6327], ["Si", 0.1648, 0.8339, 0.6329], ["Si", 0.0015, 0.0003, 0.6339], ["Si", 0.1653, 0.3372, 0.6327], ["Si", 0.3335, 0.6672, 0.6331], ["Si", 0.3312, 0.1686, 0.6333], ["Si", 0.4999, 0.5033, 0.6315], ["Si", 0.6647, 0.8336, 0.6345], ["Si", 0.498, 0.9991, 0.634], ["Si", 0.6632, 0.3327, 0.6332], ["Si", 0.8322, 0.667, 0.6325], ["Si", 0.8293, 0.1646, 0.6339], ["C", 0.1662, 0.6672, 0.6189], ["C", 0.3325, 0.0012, 0.6194], ["C", 0.1654, 0.169, 0.6191], ["C", 0.3318, 0.5014, 0.6179], ["C", 0.4992, 0.8339, 0.6189], ["C", 0.4977, 0.3338, 0.6187], ["C", 0.6677, 0.6699, 0.6183], ["C", 0.8332, 0.9993, 0.62], ["C", 0.6638, 0.1658, 0.6191], ["C", 0.8317, 0.499, 0.6187], ["C", 0.9997, 0.8343, 0.6184], ["C", 0.9961, 0.3317, 0.6189], ["Si", 0.1668, 0.6668, 0.5751], ["Si", 0.3334, 0.0002, 0.5753], ["Si", 0.1664, 0.1671, 0.5752], ["Si", 0.3329, 0.5004, 0.5747], ["Si", 0.4999, 0.8333, 0.5752], ["Si", 0.4993, 0.333, 0.575], ["Si", 0.6672, 0.6679, 0.5749], ["Si", 0.8333, 0.9994, 0.5756], ["Si", 0.6659, 0.1662, 0.5753], ["Si", 0.833, 0.4994, 0.575], ["Si", 0.9999, 0.8336, 0.5749], ["Si", 0.9988, 0.3327, 0.5751], ["C", 0.1667, 0.5, 0.5604], ["C", 0.3333, 0.8333, 0.5604], ["C", 0.1667, 1.0, 0.5604], ["C", 0.3333, 0.3333, 0.5604], ["C", 0.5, 0.6667, 0.5604], ["C", 0.5, 0.1667, 0.5604], ["C", 0.6667, 0.5, 0.5604], ["C", 0.8333, 0.8333, 0.5604], ["C", 0.6667, 1.0, 0.5604], ["C", 0.8333, 0.3333, 0.5604], ["C", 0.0, 0.6667, 0.5604], ["C", 0.0, 0.1667, 0.5604], ["Si", 0.1667, 0.5, 0.5167], ["Si", 0.3333, 0.8333, 0.5167], ["Si", 0.1667, 1.0, 0.5167], ["Si", 0.3333, 0.3333, 0.5167], ["Si", 0.5, 0.6667, 0.5167], ["Si", 0.5, 0.1667, 0.5167], ["Si", 0.6667, 0.5, 0.5167], ["Si", 0.8333, 0.8333, 0.5167], ["Si", 0.6667, 1.0, 0.5167], ["Si", 0.8333, 0.3333, 0.5167], ["Si", 0.0, 0.6667, 0.5167], ["Si", 0.0, 0.1667, 0.5167], ["C", 0.1667, 0.6667, 0.5021], ["C", 0.3333, 0.0, 0.5021], ["C", 0.1667, 0.1667, 0.5021], ["C", 0.3333, 0.5, 0.5021], ["C", 0.5, 0.8333, 0.5021], ["C", 0.5, 0.3333, 0.5021], ["C", 0.6667, 0.6667, 0.5021], ["C", 0.8333, 0.0, 0.5021], ["C", 0.6667, 0.1667, 0.5021], ["C", 0.8333, 0.5, 0.5021], ["C", 0.0, 0.8333, 0.5021], ["C", 0.0, 0.3333, 0.5021], ["Si", 0.1667, 0.6667, 0.4585], ["Si", 0.3333, 0.0, 0.4585], ["Si", 0.1667, 0.1667, 0.4585], ["Si", 0.3333, 0.5, 0.4585], ["Si", 0.5, 0.8333, 0.4585], ["Si", 0.5, 0.3333, 0.4585], ["Si", 0.6667, 0.6667, 0.4585], ["Si", 0.8333, 0.0, 0.4585], ["Si", 0.6667, 0.1667, 0.4585], ["Si", 0.8333, 0.5, 0.4585], ["Si", 0.0, 0.8333, 0.4585], ["Si", 0.0, 0.3333, 0.4585], ["C", 1.0, 0.5, 0.4441], ["C", 0.1667, 0.8333, 0.4441], ["C", 0.0, 0.0, 0.4441], ["C", 0.1667, 0.3333, 0.4441], ["C", 0.3333, 0.6667, 0.4441], ["C", 0.3333, 0.1667, 0.4441], ["C", 0.5, 0.5, 0.4441], ["C", 0.6667, 0.8333, 0.4441], ["C", 0.5, 1.0, 0.4441], ["C", 0.6667, 0.3333, 0.4441], ["C", 0.8333, 0.6667, 0.4441], ["C", 0.8333, 0.1667, 0.4441], ["Si", 1.0, 0.5, 0.4004], ["Si", 0.1667, 0.8333, 0.4004], ["Si", 0.0, 0.0, 0.4004], ["Si", 0.1667, 0.3333, 0.4004], ["Si", 0.3333, 0.6667, 0.4004], ["Si", 0.3333, 0.1667, 0.4004], ["Si", 0.5, 0.5, 0.4004], ["Si", 0.6667, 0.8333, 0.4004], ["Si", 0.5, 1.0, 0.4004], ["Si", 0.6667, 0.3333, 0.4004], ["Si", 0.8333, 0.6667, 0.4004], ["Si", 0.8333, 0.1667, 0.4004], ["C", 0.1667, 0.6667, 0.3858], ["C", 0.3333, 0.0, 0.3858], ["C", 0.1667, 0.1667, 0.3858], ["C", 0.3333, 0.5, 0.3858], ["C", 0.5, 0.8333, 0.3858], ["C", 0.5, 0.3333, 0.3858], ["C", 0.6667, 0.6667, 0.3858], ["C", 0.8333, 0.0, 0.3858], ["C", 0.6667, 0.1667, 0.3858], ["C", 0.8333, 0.5, 0.3858], ["C", 0.0, 0.8333, 0.3858], ["C", 0.0, 0.3333, 0.3858], ["H", 0.1667, 0.6667, 0.3611], ["H", 0.3333, 0.0, 0.3611], ["H", 0.1667, 0.1667, 0.3611], ["H", 0.3333, 0.5, 0.3611], ["H", 0.5, 0.8333, 0.3611], ["H", 0.5, 0.3333, 0.3611], ["H", 0.6667, 0.6667, 0.3611], ["H", 0.8333, 0.0, 0.3611], ["H", 0.6667, 0.1667, 0.3611], ["H", 0.8333, 0.5, 0.3611], ["H", 0.0, 0.8333, 0.3611], ["H", 0.0, 0.3333, 0.3611], ["Si", 0.9987, 0.5021, 0.9999], ["Si", 0.1658, 0.8347, 0.999], ["Si", 0.0043, 0.0017, 0.0001], ["Si", 0.1631, 0.3328, 0.999], ["Si", 0.3333, 0.669, 0.9997], ["Si", 0.3332, 0.1696, 0.0016], ["Si", 0.5056, 0.4991, 0.9983], ["Si", 0.6648, 0.8281, 0.9996], ["Si", 0.5032, 0.9989, 0.9993], ["Si", 0.6608, 0.3273, 0.9991], ["Si", 0.8338, 0.6691, 0.0008], ["Si", 0.8357, 0.1698, 0.001], ["C", 0.1669, 0.6685, 0.014], ["C", 0.3348, 0.0002, 0.0132], ["C", 0.1668, 0.1695, 0.0151], ["C", 0.3354, 0.5002, 0.0118], ["C", 0.5011, 0.833, 0.0145], ["C", 0.5004, 0.3337, 0.0147], ["C", 0.6667, 0.6656, 0.0148], ["C", 0.8332, 0.9988, 0.013], ["C", 0.6664, 0.1656, 0.0146], ["C", 0.829, 0.4976, 0.0135], ["C", 0.0012, 0.8338, 0.0149], ["C", 0.0009, 0.3366, 0.0148], ["Si", 0.1667, 0.6672, 0.0578], ["Si", 0.3335, 0.9994, 0.0577], ["Si", 0.1665, 0.1675, 0.0583], ["Si", 0.3338, 0.4997, 0.0571], ["Si", 0.5004, 0.8334, 0.0581], ["Si", 0.5004, 0.3338, 0.0582], ["Si", 0.6664, 0.6663, 0.0582], ["Si", 0.833, 0.9993, 0.0576], ["Si", 0.6662, 0.1665, 0.0581], ["Si", 0.8318, 0.499, 0.0577], ["Si", 0.0004, 0.8333, 0.0582], ["Si", 0.0004, 0.3342, 0.0581], ["C", 0.1667, 0.5, 0.0726], ["C", 0.3333, 0.8333, 0.0726], ["C", 0.1667, 1.0, 0.0726], ["C", 0.3333, 0.3333, 0.0726], ["C", 0.5, 0.6667, 0.0726], ["C", 0.5, 0.1667, 0.0726], ["C", 0.6667, 0.5, 0.0726], ["C", 0.8333, 0.8333, 0.0726], ["C", 0.6667, 1.0, 0.0726], ["C", 0.8333, 0.3333, 0.0726], ["C", 0.0, 0.6667, 0.0726], ["C", 0.0, 0.1667, 0.0726], ["Si", 0.1667, 0.5, 0.1163], ["Si", 0.3333, 0.8333, 0.1163], ["Si", 0.1667, 1.0, 0.1163], ["Si", 0.3333, 0.3333, 0.1163], ["Si", 0.5, 0.6667, 0.1163], ["Si", 0.5, 0.1667, 0.1163], ["Si", 0.6667, 0.5, 0.1163], ["Si", 0.8333, 0.8333, 0.1163], ["Si", 0.6667, 1.0, 0.1163], ["Si", 0.8333, 0.3333, 0.1163], ["Si", 0.0, 0.6667, 0.1163], ["Si", 0.0, 0.1667, 0.1163], ["C", 0.1667, 0.6667, 0.1309], ["C", 0.3333, 0.0, 0.1309], ["C", 0.1667, 0.1667, 0.1309], ["C", 0.3333, 0.5, 0.1309], ["C", 0.5, 0.8333, 0.1309], ["C", 0.5, 0.3333, 0.1309], ["C", 0.6667, 0.6667, 0.1309], ["C", 0.8333, 0.0, 0.1309], ["C", 0.6667, 0.1667, 0.1309], ["C", 0.8333, 0.5, 0.1309], ["C", 0.0, 0.8333, 0.1309], ["C", 0.0, 0.3333, 0.1309], ["Si", 0.1667, 0.6667, 0.1745], ["Si", 0.3333, 0.0, 0.1745], ["Si", 0.1667, 0.1667, 0.1745], ["Si", 0.3333, 0.5, 0.1745], ["Si", 0.5, 0.8333, 0.1745], ["Si", 0.5, 0.3333, 0.1745], ["Si", 0.6667, 0.6667, 0.1745], ["Si", 0.8333, 0.0, 0.1745], ["Si", 0.6667, 0.1667, 0.1745], ["Si", 0.8333, 0.5, 0.1745], ["Si", 0.0, 0.8333, 0.1745], ["Si", 0.0, 0.3333, 0.1745], ["C", 1.0, 0.5, 0.1889], ["C", 0.1667, 0.8333, 0.1889], ["C", 0.0, 0.0, 0.1889], ["C", 0.1667, 0.3333, 0.1889], ["C", 0.3333, 0.6667, 0.1889], ["C", 0.3333, 0.1667, 0.1889], ["C", 0.5, 0.5, 0.1889], ["C", 0.6667, 0.8333, 0.1889], ["C", 0.5, 1.0, 0.1889], ["C", 0.6667, 0.3333, 0.1889], ["C", 0.8333, 0.6667, 0.1889], ["C", 0.8333, 0.1667, 0.1889], ["Si", 1.0, 0.5, 0.2326], ["Si", 0.1667, 0.8333, 0.2326], ["Si", 0.0, 0.0, 0.2326], ["Si", 0.1667, 0.3333, 0.2326], ["Si", 0.3333, 0.6667, 0.2326], ["Si", 0.3333, 0.1667, 0.2326], ["Si", 0.5, 0.5, 0.2326], ["Si", 0.6667, 0.8333, 0.2326], ["Si", 0.5, 1.0, 0.2326], ["Si", 0.6667, 0.3333, 0.2326], ["Si", 0.8333, 0.6667, 0.2326], ["Si", 0.8333, 0.1667, 0.2326], ["C", 0.1667, 0.6667, 0.2472], ["C", 0.3333, 0.0, 0.2472], ["C", 0.1667, 0.1667, 0.2472], ["C", 0.3333, 0.5, 0.2472], ["C", 0.5, 0.8333, 0.2472], ["C", 0.5, 0.3333, 0.2472], ["C", 0.6667, 0.6667, 0.2472], ["C", 0.8333, 0.0, 0.2472], ["C", 0.6667, 0.1667, 0.2472], ["C", 0.8333, 0.5, 0.2472], ["C", 0.0, 0.8333, 0.2472], ["C", 0.0, 0.3333, 0.2472], ["H", 0.1667, 0.6667, 0.2719], ["H", 0.3333, 0.0, 0.2719], ["H", 0.1667, 0.1667, 0.2719], ["H", 0.3333, 0.5, 0.2719], ["H", 0.5, 0.8333, 0.2719], ["H", 0.5, 0.3333, 0.2719], ["H", 0.6667, 0.6667, 0.2719], ["H", 0.8333, 0.0, 0.2719], ["H", 0.6667, 0.1667, 0.2719], ["H", 0.8333, 0.5, 0.2719], ["H", 0.0, 0.8333, 0.2719], ["H", 0.0, 0.3333, 0.2719], ["O", 0.3914, 0.8118, 0.8986], ["Ti", 0.4259, 0.83, 0.7886], ["O", 0.7875, 0.8226, 0.9057], ["Ti", 0.6747, 0.6627, 0.9328], ["O", 0.3179, 0.1619, 0.6718], ["O", 0.1797, 0.4243, 0.8933], ["O", 0.6801, 0.1625, 0.8205], ["Hf", 0.3542, 0.3598, 0.7469], ["O", 0.8448, 0.0385, 0.7349], ["O", 0.1737, 0.3112, 0.7808], ["O", 0.6521, 0.8988, 0.7923], ["O", 0.6678, 0.3804, 0.79], ["O", 0.0032, 0.6064, 0.7902], ["O", 0.6635, 0.9485, 0.8598], ["Ti", 0.1736, 0.0475, 0.6982], ["O", 0.9882, 0.5266, 0.8993], ["O", 0.0289, 0.3485, 0.7269], ["O", 0.8959, 0.7053, 0.8511], ["Ti", 0.0121, 0.4272, 0.8672], ["O", 0.4448, 0.2273, 0.7426], ["O", 0.3328, 0.1775, 0.9639], ["O", 0.404, 0.8547, 0.8296], ["O", 0.1487, 0.5547, 0.843], ["Hf", 0.7027, 0.1681, 0.9326], ["O", 0.0226, 0.0031, 0.672], ["O", 0.3874, 0.1128, 0.9139], ["Hf", 0.8305, 0.5645, 0.8134], ["O", 0.8369, 0.6818, 0.9627], ["O", 0.8628, 0.2272, 0.7793], ["Ti", 0.4801, 0.812, 0.9347], ["O", 0.841, 0.6663, 0.6699], ["O", 0.3076, 0.3288, 0.8381], ["O", 0.6651, 0.7533, 0.7333], ["O", 0.8487, 0.4322, 0.8491], ["O", 0.3432, 0.6388, 0.7894], ["O", 0.2846, 0.2867, 0.9162], ["O", 0.0332, 0.0744, 0.9061], ["Ti", 0.0559, 0.7776, 0.7701], ["Hf", 0.9692, 0.6478, 0.6998], ["O", 0.2627, 0.8333, 0.7712], ["O", 0.6358, 0.2967, 0.9607], ["O", 0.1675, 0.6631, 0.7158], ["O", 0.141, 0.3266, 0.9612], ["Hf", 0.9884, 0.6566, 0.9326], ["O", 0.4614, 0.4758, 0.7877], ["O", 0.8911, 0.2114, 0.902], ["O", 0.1428, 0.9745, 0.7818], ["O", 0.0713, 0.8436, 0.9052], ["Hf", 0.6313, 0.3471, 0.7145], ["Ti", 0.819, 0.002, 0.8924], ["O", 0.5008, 0.0424, 0.7761], ["Ti", 0.3275, 0.8356, 0.7008], ["Ti", 0.4843, 0.3678, 0.8148], ["O", 0.1639, 0.8344, 0.6714], ["Hf", 0.8199, 0.0893, 0.8222], ["O", 0.4936, 0.6446, 0.9147], ["O", 0.0287, 0.0099, 0.9632], ["O", 0.5033, 0.5198, 0.6682], ["O", 0.6591, 0.9743, 0.9171], ["Ti", 0.6798, 0.215, 0.7814], ["O", 0.5318, 0.4363, 0.8981], ["O", 0.7883, 0.5883, 0.912], ["Hf", 0.1499, 0.1224, 0.8146], ["O", 0.6526, 0.8346, 0.6729], ["O", 0.5218, 0.9942, 0.9608], ["O", 0.8398, 0.1853, 0.9637], ["O", 0.0073, 0.8054, 0.7312], ["O", 0.0147, 0.2737, 0.8361], ["O", 0.4804, 0.8475, 0.7222], ["O", 0.1563, 0.84, 0.9603], ["O", 0.9963, 0.5202, 0.9627], ["O", 0.9512, 0.0494, 0.7919], ["Hf", 0.2424, 0.4676, 0.8177], ["O", 0.0088, 0.5058, 0.6711], ["O", 0.9013, 0.989, 0.8534], ["O", 0.8124, 0.1503, 0.6714], ["O", 0.4154, 0.6008, 0.8548], ["O", 0.3346, 0.6683, 0.6721], ["Ti", 0.1548, 0.4804, 0.6988], ["O", 0.1637, 0.3582, 0.6703], ["Ti", 0.3372, 0.0449, 0.7634], ["Ti", 0.4768, 0.2866, 0.9296], ["O", 0.6319, 0.4716, 0.8434], ["O", 0.1464, 0.9941, 0.8474], ["O", 0.6529, 0.3286, 0.6706], ["O", 0.3573, 0.1879, 0.7974], ["O", 0.5379, 0.4747, 0.723], ["Ti", 0.3833, 0.4797, 0.89], ["O", 0.8256, 0.4958, 0.7258], ["O", 0.3174, 0.5076, 0.7229], ["O", 0.645, 0.7964, 0.9614], ["O", 0.3412, 0.6924, 0.9619], ["O", 0.663, 0.2917, 0.9017], ["Ti", 0.9934, 0.2098, 0.7539], ["O", 0.536, 0.4967, 0.9606], ["O", 0.6712, 0.1819, 0.7294], ["O", 0.8586, 0.7392, 0.7873], ["Hf", 0.5154, 0.6479, 0.7019], ["Ti", 0.4718, 0.8046, 0.8616], ["Ti", 0.7312, 0.4572, 0.8796], ["O", 0.1715, 0.1702, 0.7286], ["Hf", 0.7855, 0.8641, 0.7663], ["O", 0.493, 0.9863, 0.6725], ["Ti", 0.0998, 0.2683, 0.9209], ["Hf", 0.6821, 0.0274, 0.7042], ["O", 0.2922, 0.9754, 0.7207], ["Ti", 0.9868, 0.8769, 0.869], ["Hf", 0.1741, 0.025, 0.932]]}, "definitions": "The barrier for holes is the channel's valence edge less the insulator's, and that for electrons is the insulator's conduction edge less the channel's. By our own rule, the glass's valence edge passes over one filled level for every 20 anions, which in oxides usually puts it 0.2 to 0.7 eV under the highest, and with nitrogen can put it further. Its conduction edge passes over up to as many empty levels that are spread over fewer than ten atoms.", "run_times": ["r²SCAN and HSE06 on the channel's crystal (8 atoms): 8 s on 16 vCPUs (Intel Xeon).", "melt, quench and vibrations of the glass with PET-MAD, 6 runs (105 atoms): 894 to 1,101 s each on 4 vCPUs (Intel Xeon).", "r²SCAN relaxation of the glass in the DFT code, 6 runs (105 atoms): 194 to 494 s each on 16 vCPUs (AMD EPYC).", "levels of the glass in the DFT code, once with HSE06 and twice with dielectric-dependent PBE0, 6 runs (105 atoms): 345 to 821 s each on 16 vCPUs (AMD EPYC, Intel Xeon).", "melt and quench of the insulator on the channel with PET-MAD, 10 runs (276 atoms): 770 to 1,872 s each on 16 vCPUs (AMD EPYC, Intel Xeon).", "r²SCAN relaxation of the stack in the DFT code, 10 runs (372 atoms): 232 to 627 s each on 16 vCPUs (AMD EPYC, Intel Xeon)."]}